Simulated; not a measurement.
{"formula": "MgZnSe2", "space_group": "Cm", "property": "vacancy", "of": {"defect": "Mg vacancy", "site": ["Mg", "2a", 0.2461, 0, 0.7402], "charge": 0}, "method": {"name": "r²SCAN+rVV10 supercell, relaxed in a fixed cell", "program": "dft", "known_error": "In 25 pure metals the vacancy's energy was 0.3 eV from the measured one on average and up to 1.1 eV off, and five vacancies other than O's in compounds with a gap were 0.2 to 1.1 eV too low; no alloy or metallic compound was checked, and of magnetic compounds only two oxides, whose O vacancies were 0.3 and 0.9 eV too high."}, "notes": ["It is in a supercell of 64 atoms that repeats every 10.8 Å.", "In the compound the chemical potential of Mg is at most its element's, and wherever it is lower, the vacancy costs less by as much.", "Only the neutral defect was calculated, though in a crystal with a gap a charged one may cost less.", "An element's sites are numbered in the order in which the structure lists them.", "The remaining notes are on the crystal's structure and ground state.", "The gap in r²SCAN+rVV10 is typically 20 to 30% too narrow, by our tests."], "structure": {"cell": {"a": 13.558, "b": 4.078, "c": 7.106, "beta": 99.82}, "sites": [["Mg", "2a", 0, 0, 0], ["Mg", "2a", 0.2461, 0, 0.7402], ["Zn", "2a", 0.4944, 0, 0.492], ["Zn", "2a", 0.7483, 0, 0.2495], ["Se", "2a", 0.1913, 0, 0.0683], ["Se", "2a", 0.4371, 0, 0.8005], ["Se", "2a", 0.6781, 0, 0.5452], ["Se", "2a", 0.932, 0, 0.3161]], "relaxed_in": "r²SCAN+rVV10", "starting_structure": "a calculated one from the Alexandria database"}, "values": {"formation_energy_with_its_atom_put_in_its_element_eV": 5.37, "the_same_with_no_atom_moved_eV": 5.52, "element_as": "hcp Mg (space group P6_3/mmc)", "change_of_net_moment_muB": null}, "ground_state": {"method": "r²SCAN+rVV10", "program": "dft", "energy_above_hull_meV_per_atom": 26, "magnetic_order": "none"}, "notes_on_the_results": {"notes": ["Of the sites that DFT relaxed, the cheapest is Mg2.", "Relaxing moves the nearest atoms: 4 Se by 0.14 to 0.86 Å inwards. That counts only the distance from the site, and the whole move is up to 1.26 Å. The only distance that shortens by 0.4 Å or more, to under 3.6 Å, is Se–Se, from 4.11 to 2.43 Å.", "It has no moment. A state with another net moment lies within 0.02 eV of this one, so its moment is unsure. The crystal's gap in r²SCAN+rVV10 is 2.50 eV, and the vacancy leaves 2.0 electrons in it, about 0.4 eV above the valence band, and 2.0 empty states in it, about 1.7 eV above the valence band.", "A learned potential (PET-OMat) gave DFT its first guesses, and found no other low minimum by pushing the atoms around this vacancy. Eight further starting structures for DFT had a new bond between two of the vacancy's anions. One of those gave the lowest form. Also relaxed: Mg2 from its first guess, 0.02 eV higher (its largest move is Se's 0.19 Å); Mg1 from its first guess, 0.03 eV higher (its largest move is Se's 0.20 Å); Mg1 from a starting structure with bonded anions, 0.08 eV higher (its largest move is Se's 1.19 Å and its shortest new contact is Se–Se at 2.44 Å); Mg2 from a starting structure with bonded anions, 0.10 eV higher; Mg1 from a starting structure with bonded anions, 0.14 eV higher; Mg1 from a starting structure with bonded anions, 0.22 eV higher; Mg2 from a starting structure with bonded anions, 0.23 eV higher."]}, "run_times": {"this_property": ["The learned potential PET-OMat, relaxations of a supercell with a vacancy (63 atoms, 2 defect positions): 29 s on 16 vCPUs (Intel Xeon).", "r²SCAN+rVV10 relaxation in a fixed cell, 13 runs (9 k-points): from 57 s (64 atoms, 6 steps) to 2.0 min (63 atoms, 8 steps) on 16 vCPUs, summing to 19 min.", "r²SCAN+rVV10 single point, 31 runs (63 atoms): from 42 s (12 k-points) to 3.3 min (9 k-points, spin-polarised) on 16 vCPUs, summing to 43 min.", "r²SCAN+rVV10 single point, 6 runs: from 16 s (8 atoms, 72 k-points) to 3.8 min (63 atoms, 9 k-points, spin-polarised) on 4 vCPUs, summing to 13 min.", "Together these used 17 vCPU-hours.", "Its runs, timed or not, include those on the perfect crystal, but not any shared ones behind its element's energy."]}}